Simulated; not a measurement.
{"formula": "RbAsF6", "space_group": "R-3", "property": "phonon spectrum", "method": {"name": "harmonic phonons by finite displacements in r²SCAN", "program": "The DFT code for the forces and phonopy 4.13 for the interpolation, with our own scripts for the force constants and sums", "known_error": "In our tests of r²SCAN on insulators without moments, the highest optical frequency at Γ, without any longitudinal shift, was typically 1.3% from the measured one (91 crystals) and the entropy at 298 K 1.2% (62), with nine in ten within about 6 and 4%, but one soft polar mode was 30% too low."}, "notes": ["The force constants are from frozen waves at 6 distinct wavevectors, on a superlattice that is at least 13 Å across.", "The LO–TO splitting is from Born charges and ε∞ found by perturbation theory with r²SCAN.", "The optical frequencies at Γ are without the shift of the longitudinal modes.", "The sums over the modes are given whether or not the crystal survives to each temperature, and leave out anharmonicity and thermal expansion.", "An instability between the calculated wavevectors could be missed, as could a weak one to a uniform strain.", "The Debye temperature is that of a Debye spectrum with the same mean frequency, and can lie far from the usual one, which rests on the sound waves.", "The dispersion's lines are in the reciprocal axes of the conventional cell, and run from Γ up to the wave that doubles the primitive cell. A point with * is interpolated, which is least sure for the lowest branches, and can make a real mode imaginary. At ζ = 0 the longitudinal modes have their shift for that direction.", "Wavevectors q are in the reciprocal axes of the conventional cell.", "The remaining notes are on the crystal's structure and ground state.", "The gap of a halide in r²SCAN is typically 25 to 35% too narrow, by our tests."], "structure": {"cell": {"a": 7.459, "c": 7.481}, "sites": [["Rb", "3a", 0, 0, 0], ["As", "3b", 0, 0, 0.5], ["F", "18f", 0.0612, 0.2126, 0.6357]], "relaxed_in": "r²SCAN", "starting_structure": "a calculated one from the Materials Project"}, "values": {"has_imaginary_modes": false, "highest_frequency_cm-1": 729, "optical_frequencies_at_gamma_cm-1": [67, 78, 78, 84, 84, 92, 238, 246, 246, 361, 363, 363, 372, 372, 387, 562, 562, 668, 674, 674, 676], "highest_longitudinal_frequency_at_gamma_cm-1": 729, "frequencies_at_zone_boundary_cm-1": {"q = (0, 1/2, 1)": [32, 55, 59, 62, 71, 78, 84, 91, 94, 232, 241, 247, 352, 362, 366, 372, 395, 399, 560, 579, 667, 668, 693, 701], "q = (1/2, 0, 1/2)": [48, 48, 56, 63, 70, 76, 78, 93, 99, 235, 244, 248, 357, 361, 365, 370, 380, 410, 560, 566, 668, 670, 676, 728], "q = (0, 0, 3/2)": [57, 57, 63, 79, 79, 80, 80, 81, 92, 231, 243, 243, 353, 353, 365, 389, 389, 399, 575, 575, 667, 681, 681, 689]}, "dispersion_cm-1": {"(ζ, 0, 0)": {"ζ = 0": [0, 0, 0, 67, 78, 84, 84, 92, 104, 238, 246, 246, 361, 363, 363, 372, 387, 398, 562, 562, 668, 674, 676, 726], "ζ = 3/8*": [18, 35, 54, 66, 71, 75, 89, 93, 94, 236, 244, 246, 359, 360, 363, 375, 390, 397, 561, 566, 668, 673, 682, 718], "ζ = 3/4*": [35, 48, 56, 65, 73, 80, 87, 88, 93, 233, 243, 245, 355, 357, 365, 381, 391, 399, 564, 570, 668, 675, 690, 701], "ζ = 9/8*": [39, 44, 47, 72, 78, 83, 85, 86, 93, 233, 243, 245, 354, 356, 366, 383, 390, 400, 565, 570, 668, 678, 690, 698], "ζ = 3/2": [32, 55, 59, 62, 71, 78, 84, 91, 94, 232, 241, 247, 352, 362, 366, 372, 395, 399, 560, 579, 667, 668, 693, 701]}, "(ζ, ζ, 0)": {"ζ = 0": [0, 0, 0, 67, 78, 84, 84, 92, 104, 238, 246, 246, 361, 363, 363, 372, 387, 398, 562, 562, 668, 674, 676, 726], "ζ = 1/6*": [13, 26, 44, 69, 71, 80, 85, 93, 99, 237, 244, 246, 359, 362, 363, 373, 390, 398, 561, 565, 668, 673, 680, 721], "ζ = 1/4*": [20, 37, 62, 64, 70, 79, 83, 93, 95, 235, 243, 246, 357, 363, 364, 373, 393, 397, 560, 569, 668, 671, 685, 715], "ζ = 1/3*": [26, 47, 61, 65, 74, 78, 83, 88, 95, 234, 242, 247, 354, 363, 365, 373, 395, 396, 560, 573, 668, 669, 689, 708], "ζ = 1/2": [32, 55, 59, 62, 71, 78, 84, 91, 94, 232, 241, 247, 352, 362, 366, 372, 395, 399, 560, 579, 667, 668, 693, 701]}, "(0, 0, ζ)": {"ζ = 0": [0, 0, 0, 67, 78, 78, 84, 84, 119, 238, 246, 246, 361, 363, 363, 372, 372, 417, 562, 562, 668, 674, 674, 729], "ζ = 3/8*": [24, 24, 51, 70, 75, 75, 88, 88, 103, 237, 246, 246, 360, 360, 361, 377, 377, 414, 560, 560, 668, 679, 679, 723], "ζ = 3/4": [37, 37, 54, 77, 77, 80, 84, 84, 90, 235, 245, 245, 356, 356, 364, 384, 384, 405, 562, 562, 668, 684, 684, 709], "ζ = 9/8*": [42, 47, 47, 78, 78, 82, 82, 88, 91, 232, 244, 244, 354, 354, 366, 388, 388, 399, 570, 570, 668, 683, 683, 694], "ζ = 3/2": [57, 57, 63, 79, 79, 80, 80, 81, 92, 231, 243, 243, 353, 353, 365, 389, 389, 399, 575, 575, 667, 681, 681, 689]}}, "density_of_states": {"bin_width_cm-1": 40, "percent_of_modes": [3, 21, 14, 0, 0, 4, 8, 0, 6, 17, 3, 0, 0, 0, 8, 0, 9, 7, 1]}, "mean_frequency_cm-1": 311, "mean_frequency_by_element_cm-1": {"Rb": 74, "As": 349, "F": 344}, "debye_temperature_of_the_mean_frequency_K": 597, "widest_gap_cm-1": 142, "branch_groups": [{"branches": 9, "range_cm-1": [0, 119], "kinetic_energy_percent": {"F": 53, "Rb": 33, "As": 13}}, {"branches": 3, "range_cm-1": [231, 248], "kinetic_energy_percent": {"F": 100}}, {"branches": 6, "range_cm-1": [352, 417], "kinetic_energy_percent": {"F": 85, "As": 15}}, {"branches": 2, "range_cm-1": [559, 579], "kinetic_energy_percent": {"F": 100}}, {"branches": 4, "range_cm-1": [667, 729], "kinetic_energy_percent": {"F": 77, "As": 23}}], "zero_point_energy_meV_per_atom": 57.8, "vibrational_free_energy_meV_per_atom": {"50 K": 57, "100 K": 53, "200 K": 37, "298 K": 12, "600 K": -99, "1000 K": -304}, "vibrational_entropy_J_per_K_mol_atoms": {"50 K": 4.8, "100 K": 10.8, "200 K": 20.2, "298 K": 27.4, "600 K": 42.7, "1000 K": 54.9}, "isochoric_heat_capacity_J_per_K_mol_atoms": {"50 K": 6.9, "100 K": 10.7, "200 K": 16.5, "298 K": 19.8, "600 K": 23.3, "1000 K": 24.3}, "isochoric_specific_heat_at_298_K_J_per_g_K": 0.577, "mean_on_site_force_constant_N_per_m": {"Rb": 31, "As": 845, "F": 186}, "rms_displacement_along_one_axis_at_298_K_Å": {"Rb": 0.16, "As": 0.135, "F": 0.18}, "rms_displacement_along_one_axis_at_0_K_Å": {"Rb": 0.055, "As": 0.045, "F": 0.074}, "rms_displacement_by_axis_at_298_K_Å": {"Rb": {"c": 0.167, "perpendicular to c": 0.157}, "As": {"c": 0.155, "perpendicular to c": 0.124}, "F": {"c": 0.2, "perpendicular to c": 0.17}}}, "measured": ["The measured heat capacity is 21.73 J/(K·mol of atoms), at 298 K, by adiabatic calorimetry (Gavrichev et al., Inorganic Materials, 1996).", "The measured standard entropy is 28.06 J/(K·mol of atoms), at 298 K, by adiabatic calorimetry (Gavrichev et al., Inorganic Materials, 1996).", "A measured heat capacity is at constant pressure, and so tends to lie above one at constant volume. It also includes any share of the spins and of the conduction electrons.", "A measured entropy includes any share of the spins and of the conduction electrons, and what expansion adds, which a value at a fixed volume leaves out.", "Measured: heat capacity 173.8 J/(mol K), or 21.73 J/(K·mol of atoms) (298.15 K, adiabatic calorimetry).", "Measured: heat capacity 173.8 J/(mol K) (298.15 K, adiabatic calorimetry).", "Measured: standard entropy 224.5 J/(mol K) (298.15 K, adiabatic calorimetry)."], "ground_state": {"method": "r²SCAN", "program": "dft", "energy_above_hull_meV_per_atom": 0, "magnetic_order": "none"}, "notes_on_the_results": {"notes": ["The zone's boundary is listed only where a wave doubles the cell. The softest mode there has 41% of its kinetic energy on F, 32% on Rb and 27% on As, and moves the atoms mostly along c."]}, "run_times": {"this_property": ["r²SCAN single point, 43 runs: from 10 s (8 atoms, 128 k-points) to 26 s (16 atoms, 4×4×4 k-mesh) on 4 vCPUs (AMD EPYC), summing to 14 min.", "r²SCAN single point, 16 runs (32 atoms, 32 k-points): 10 to 18 s each on 16 vCPUs (AMD EPYC), summing to 3.8 min.", "r²SCAN DFPT permittivity and Born charges with their ground state (8 atoms, 81 k-points, further k-points of its own for the field's response): 6 s on 16 vCPUs (AMD EPYC).", "phonopy, phonon spectrum and thermal properties from given force constants (8 atoms): 3 s on 4 vCPUs (AMD EPYC).", "phonopy, phonon density of states from given force constants (8 atoms): 2 s on 4 vCPUs (AMD EPYC).", "phonopy, phonon dispersion from given force constants (8 atoms): 1 s on 4 vCPUs (AMD EPYC).", "Together these used 2.0 vCPU-hours."]}}